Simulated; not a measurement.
{"formula": "Ti2InN", "space_group": "R-3m", "property": "Bader charges", "method": {"name": "r²SCAN, with Bader's analysis of the density", "program": "our DFT code", "known_error": "In our tests on over 100 crystals, our DFT code's and VASP's mean charges of an element differed by 0.01 e in the median, and by about 0.3 e at most, in perchlorates, where our DFT code's match a calculation with all the electrons."}, "notes": ["A Bader charge is not an oxidation state: in a salt it's usually smaller, and in an alloy it also counts how the atoms share the space.", "Our own script averages the atoms' charges, and gives any maximum of the density on a bond between two like atoms of a non-metal or metalloid to those atoms.", "Electrons between the atoms, as in an electride, count as an atom's unless the density has a maximum there."], "caution": "The crystal's structure or ground state is in some doubt; see the notes after the results.", "structure": {"cell": {"a": 3.066, "c": 21.13}, "sites": [["Ti", "6c", 0, 0, 0.2196], ["In", "3a", 0, 0, 0], ["N", "3b", 0, 0, 0.5]], "relaxed_in": "r²SCAN", "starting_structure": "a calculated one from the Alexandria database"}, "values": {"mean_charges_e": {"Ti": 1.41, "In": -0.87, "N": -1.95}, "mean_basin_volumes_Å3": {"Ti": 10.4, "In": 24.7, "N": 11.9}}, "ground_state": {"method": "r²SCAN", "program": "our DFT code", "energy_above_hull_meV_per_atom": 37, "magnetic_order": "none"}, "notes_on_the_results": {"notes": ["The remaining notes are on the crystal's structure and ground state.", "The crystal lies 37 meV per atom above another structure of this formula, one from the Materials Project in space group P6_3/mmc."]}, "run_times": {"this_property": ["Our DFT code, r²SCAN single point with Bader charges (4 atoms, 4,624 k-points): 19 s on 4 vCPUs (AMD EPYC)."]}}